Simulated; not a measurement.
{"formula": "In3AlO6", "space_group": "R-3", "property": "band gap", "method": {"name": "HSE06, without phonons or spin–orbit coupling, but for the values that name the coupling", "program": "dft", "known_error": "In our tests on 31 oxides and halides of Zn, Cd, Ga, In, Ge, Sn or Sb, HSE06's gap was nearly always narrower than the measured one, by 0.55 eV on average."}, "notes": ["Coordinates of k are in the reciprocal axes of the conventional cell."], "structure": {"cell": {"a": 8.849, "c": 10.463}, "sites": [["In", "18f", 0.0422, 0.2669, 0.2066], ["Al", "3a", 0, 0, 0], ["Al", "3b", 0, 0, 0.5], ["O", "18f", 0.0247, 0.1979, 0.4031], ["O", "18f", 0.0266, 0.1829, 0.8878]], "relaxed_in": "r²SCAN", "starting_structure": "a calculated one from the Alexandria database"}, "values": {"band_gap_eV": 3.34, "gap_type": "indirect", "valence_top_at": "zone-boundary point k = (0.5, 0.5, 0)", "conduction_bottom_at": "Γ", "least_direct_gap_eV": 3.49, "least_direct_gap_at": "Γ", "band_gap_with_spin_orbit_eV": 3.34}, "ground_state": {"method": "r²SCAN", "program": "dft", "energy_above_hull_meV_per_atom": 25, "band_gap_eV": 2.37, "magnetic_order": "none"}, "notes_on_the_results": {"notes": ["Spin–orbit coupling doesn't change the gap in r²SCAN on this structure, and so is taken not to change HSE06's."]}, "run_times": {"this_property": ["HSE06 single point with band energies (20 atoms, 54 k-points, bands at 2 k-points): 2.4 min on 16 vCPUs (Intel Xeon).", "r²SCAN+SOC single point with band energies (20 atoms, 54 k-points, with a search for the band edges): 4.0 min on 16 vCPUs (Intel Xeon).", "Together these used 1.7 vCPU-hours.", "Of these, the runs added for a study of the band edges with spin–orbit coupling used 64 vCPU-minutes."]}}